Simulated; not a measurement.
{"reaction": "SnH2Cl2 → SnH2Cl + Cl", "what": "Loss of Cl from dichlorodihydridotin as a radical, in the gas", "about": "Each species is calculated as one uncharged molecule in vacuum, in its lowest form found, whatever its form in a real solid, liquid or vapour. Molecules are chosen to fill series, and some have never been made.", "series": ["Loss of Cl from MH2Cl2 as a radical, in the gas", "Loss of X from SnH2X2 as a radical, in the gas", "Loss of Cl from SnCl2Z2 as a radical, in the gas", "Loss of Cl from SnClₙH₄₋ₙ as a radical, in the gas"], "method": {"program": "The DFT code, in Gaussian basis sets, with all electrons and scalar relativity (X2C).", "structures": "Shapes, conformers and spins were searched with the learned potential OrbMol-v2. The lowest few of each spin were then relaxed in PBE0-D3(BJ), which also gave the harmonic vibrations. That used x2c-TZVPPall on C and H, and the energies' basis on other atoms.", "energies": "Single points on those structures, each with a search for lower electronic states, in x2c-TZVPPall (quadruple zeta from K on) with added diffuse functions, and with no counterpoise correction. Open shells are unrestricted, and so is a singlet where that lowers it. Each species has the spin that is lowest in ωB97M-V, which is the main method. ωB97M(2) is a double hybrid.", "CCSD(T)": "On restricted Hartree–Fock orbitals, in x2c-TZVPPall, plus MP2's change on going to x2c-QZVPPall with added diffuse functions. Hf to Hg instead have cc-pwCVTZ-PP and cc-pwCVQZ-PP, with core potentials. The valence is correlated, with any shells just under it, and the rest is frozen. It isn't extrapolated to a complete basis.", "thermal_terms": "An ideal gas at 1 bar, of rigid rotors with PBE0-D3(BJ)'s unscaled harmonic vibrations. The entropy of modes under about 100 cm⁻¹ is damped by Grimme's formula. Only one conformer counts, so entropies and free energies of floppy molecules are rough. All the methods share these terms, and the spin–orbit shift.", "charges_and_bond_orders": "Intrinsic charges and spin populations come from the DFT code's own form of intrinsic atomic orbitals, and bond orders are Wiberg–Mayer indices in similar orbitals.", "spin_orbit_coupling": "Its shift is that of self-consistent two-component PBE0, in a triple-zeta basis with spin–orbit core potentials on heavy atoms. A light degenerate radical has its first-order lowering instead, and a free F, Cl or Br atom has its hydride's shift plus that lowering (an atom's from the DFT code's built-in PBE atom)."}, "check_against_measurements": "On 36 measured main-group bond enthalpies (nearly all to H, halogens or alkyls, and none of them to Ga or In), ωB97M-V is off by a mean of 10 kJ/mol (3.1%), and passes the marks that were set beforehand. Its changes between like molecules are 18% off, and 40 of the 40 clear ones have the right sign. The other methods' mean errors are PBE0-D3(BJ) 4.7% on 39, r²SCAN-D4 5.4% on 39, ωB97M(2) 3.3%, CCSD(T) 3.3% on 38. Cases that the two ωB97M functionals were probably fitted to don't count for those.", "check_of_the_search": "Of 139 random reactions that were searched again, with 2.5 times the effort and other random starts, 0 of 263 species and 2 of 32 saddles came out over 4 kJ/mol lower. The largest fall in a barrier was 41 kJ/mol (13%). The reaction enthalpies moved by a mean of 0.1 kJ/mol (0.04%). That leaves out 1 whose repeat hadn't ended.", "products_less_reactants": {"enthalpy_at_298_K_kJ_per_mol": {"ωB97M-V": 381.6, "PBE0-D3(BJ)": 377.0, "r²SCAN-D4": 375.9, "ωB97M(2)": 383.0, "CCSD(T)": 377.0}, "agreement": "The 5 values agree on its sign. They span 7 kJ/mol, or 2% of ωB97M-V's.", "its_parts_kJ_per_mol": {"ωB97M-V electronic energy": 390.4, "spin–orbit shift": -4.0, "PBE0-D3(BJ) zero-point energy": -7.8, "heating to 298 K": 3.0}, "PBE0-D3(BJ)_entropy_at_298_K_J_per_mol_K": 138, "ωB97M-V_Gibbs_energy_at_1_bar_kJ_per_mol": {"298 K": 341, "500 K": 312, "700 K": 284}, "D3(BJ)_dispersion's_part_of_PBE0's_value_kJ_per_mol": 4.9}, "the_broken_bond_in_PBE0-D3(BJ)": {"ligand": "Cl", "distances_Å": {"Sn–Cl": 2.319}, "bond_order": 0.84, "relaxed_force_constant_N_per_m": 230, "ligand's_intrinsic_charge_e": -0.38, "ligand's_Bader_charge_e": -0.58, "electronic_energy_to_part_the_unrelaxed_fragments_kJ_per_mol": 390, "their_relaxation_afterwards_kJ_per_mol": {"the rest": -5, "the ligand": 0}}, "ceilings_on_the_rate": {"method": "A rough ceiling, as no path was searched: the equilibrium constant, times the rate at which the two products would rejoin if every collision of hard spheres 5 Å across did so, and at most kT/h. A barrier to rejoining, a change of spin or the need to line up makes the real rate lower, perhaps by powers of ten. It's the forward rate alone, in the high-pressure limit, so a small molecule at a reactor's pressure can be far slower, and a surface far faster. The rates aren't checked against measurements, and an error of 10 kJ/mol changes one 8-fold at 300 °C. The methods share their entropies, whose error can be tenfold too, and isn't in the spread.", "200 °C": {"log10_of_the_rate_per_s": {"ωB97M-V": -25.0, "PBE0-D3(BJ)": -24.5, "r²SCAN-D4": -24.4, "ωB97M(2)": -25.2, "CCSD(T)": -24.5}, "spread_across_methods_in_powers_of_ten": 0.8, "in_ωB97M-V": {"set_by": "the products' parting", "ΔH_kJ_per_mol": 382, "log10_of_the_prefactor_of_exp(−ΔH/RT)_per_s": 17.1}}, "300 °C": {"log10_of_the_rate_per_s": {"ωB97M-V": -17.7, "PBE0-D3(BJ)": -17.3, "r²SCAN-D4": -17.2, "ωB97M(2)": -17.8, "CCSD(T)": -17.3}, "spread_across_methods_in_powers_of_ten": 0.6, "in_ωB97M-V": {"set_by": "the products' parting", "ΔH_kJ_per_mol": 382, "log10_of_the_prefactor_of_exp(−ΔH/RT)_per_s": 17.1}}, "400 °C": {"log10_of_the_rate_per_s": {"ωB97M-V": -12.6, "PBE0-D3(BJ)": -12.2, "r²SCAN-D4": -12.1, "ωB97M(2)": -12.7, "CCSD(T)": -12.2}, "spread_across_methods_in_powers_of_ten": 0.6, "in_ωB97M-V": {"set_by": "the products' parting", "ΔH_kJ_per_mol": 382, "log10_of_the_prefactor_of_exp(−ΔH/RT)_per_s": 17.1}}}, "species": [{"species": "SnH2Cl2", "name": "dichlorodihydridotin", "formula": "H2Cl2Sn", "spin": "singlet", "starts_relaxed": {"by the learned potential": 16, "by DFT, until clearly higher": 3}, "in_PBE0-D3(BJ)": {"bonds_to_the_centre": [{"ligand": "H", "count": 2, "distances_Å": {"Sn–H": 1.697}, "bond_order": 0.9, "relaxed_force_constant_N_per_m": 231, "ligand's_intrinsic_charge_e": -0.13}, {"ligand": "Cl", "count": 2, "distances_Å": {"Sn–Cl": 2.318}, "bond_order": 0.84, "relaxed_force_constant_N_per_m": 230, "ligand's_intrinsic_charge_e": -0.38}], "angles_degrees": {"Cl–Sn–Cl": [106], "Cl–Sn–H": [108], "H–Sn–H": [119]}, "centre's_charge_e": {"intrinsic": 1.02, "Bader": 1.75}, "dipole_moment_D": 2.59, "highest_filled_level_eV": -8.96, "orbital_gap_eV": 7.49, "zero_point_energy_kJ_per_mol": 42.3, "entropy_at_298_K_J_per_mol_K": 314, "strongest_harmonic_infrared_bands_[cm⁻¹,km/mol]": [[379, 119], [634, 116], [668, 89], [1979, 59], [1993, 100]], "atoms_Å": "Sn 0.000 0.000 0.000; H 1.155 -1.036 -0.686; H 0.390 1.640 0.197; Cl -0.560 -0.852 2.082; Cl -1.919 -0.124 -1.296"}}, {"species": "SnH2Cl", "name": "chlorodihydridotin", "formula": "H2ClSn", "spin": "doublet", "⟨S²⟩_in_ωB97M-V": 0.752, "starts_relaxed": {"by the learned potential": 16, "by DFT, until clearly higher": 3}, "in_PBE0-D3(BJ)": {"bonds_to_the_centre": [{"ligand": "H", "count": 2, "distances_Å": {"Sn–H": 1.725}, "bond_order": 0.93, "relaxed_force_constant_N_per_m": 200, "ligand's_intrinsic_charge_e": -0.12}, {"ligand": "Cl", "count": 1, "distances_Å": {"Sn–Cl": 2.345}, "bond_order": 0.9, "relaxed_force_constant_N_per_m": 210, "ligand's_intrinsic_charge_e": -0.39}], "angles_degrees": {"Cl–Sn–H": [105], "H–Sn–H": [112]}, "centre's_charge_e": {"intrinsic": 0.64, "Bader": 1.21}, "centre's_intrinsic_spin_population": 0.79, "dipole_moment_D": 2.42, "highest_filled_level_eV": -6.64, "orbital_gap_eV": 2.98, "zero_point_energy_kJ_per_mol": 34.5, "entropy_at_298_K_J_per_mol_K": 287, "strongest_harmonic_infrared_bands_[cm⁻¹,km/mol]": [[361, 54], [552, 52], [675, 71], [1825, 88], [1875, 198]], "atoms_Å": "Sn 0.000 0.000 0.000; H 1.272 -0.967 -0.649; H 0.467 1.650 0.186; Cl -0.304 -0.792 2.186"}}, {"species": "Cl", "name": "chlorine atom", "formula": "Cl", "smiles": "[Cl]", "spin": "doublet", "⟨S²⟩_in_ωB97M-V": 0.752}], "run_times": ["search over shapes, conformers and spins, with the learned potential OrbMol-v2, 2 runs (4 to 5 atoms): 20 to 25 s each on 4 vCPUs (AMD EPYC).", "PBE0-D3(BJ) relaxations and vibrations, in the DFT code, 3 runs (1 to 5 atoms): 5 to 145 s each on 4 vCPUs (AMD EPYC, Intel Xeon).", "single points in four functionals, with PBE0's charges and bond orders, in the DFT code, 3 runs (1 to 5 atoms): 7 to 47 s each on 4 vCPUs (AMD EPYC, Intel Xeon).", "PBE0 single points without and with spin–orbit coupling, in the DFT code, 3 runs (2 to 5 atoms): 3 to 19 s each on 4 vCPUs (AMD EPYC).", "CCSD(T) in a triple-zeta basis, and MP2 in a quadruple-zeta one, in the DFT code (5 atoms): 16 s on 8 vCPUs (AMD EPYC).", "CCSD(T) in a triple-zeta basis, and MP2 in a quadruple-zeta one, in the DFT code, 2 runs (1 to 4 atoms): 4 to 24 s each on 4 vCPUs (AMD EPYC).", "PBE0-D3(BJ) single points of the two unrelaxed fragments, in the DFT code (4 atoms): 8 s on 4 vCPUs (AMD EPYC)."]}